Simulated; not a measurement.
{"formula": "La3Se2S", "space_group": "Immm", "property": "relaxed structure and formation energy", "method": {"name": "r²SCAN+rVV10", "program": "dft"}, "notes": ["A learned potential took the relaxation's first steps, and DFT finished it. No distortion of lower symmetry was looked for, except any that an order of spins or orbitals brings, so the crystal may be unstable against one.", "The hull is built from a list of measured and predicted phases of these elements, in the same method. Most of those were relaxed by a learned potential and then loosely by DFT, which in a few left the potential's cell as it was.", "The states at the Fermi level are averaged over about 0.1 eV.", "A label such as La1 counts that element's sites, in the structure's order.", "The formation energy is relative to double hcp La, trigonal Se and orthorhombic S₈."], "structure": {"cell": {"a": 4.242, "b": 6.013, "c": 12.767}, "sites": [["La", "2a", 0, 0, 0], ["La", "4i", 0, 0, 0.3418], ["Se", "4j", 0.5, 0, 0.1697], ["S", "2d", 0.5, 0, 0.5]], "relaxed_in": "r²SCAN+rVV10", "before_relaxation": {"source": "a calculated one from the Alexandria database", "space_group": "Immm", "cell": {"a": 4.255, "b": 6.037, "c": 12.808}, "sites": [["La", "2a", 0, 0, 0], ["La", "4i", 0, 0, 0.3423], ["Se", "4j", 0.5, 0, 0.17], ["S", "2d", 0.5, 0, 0.5]]}}, "values": {"formation_energy_eV_per_atom": -2.33, "energy_above_hull_meV_per_atom": 9, "cohesive_energy_eV_per_atom": 5.86, "band_gap_eV": 0.0, "states_at_fermi_level_per_eV_per_atom": 0.58, "unenhanced_sommerfeld_coefficient_mJ_per_K2_per_mol_of_atoms": 1.38, "density_g_per_cm3": 6.19, "volume_Å3_per_atom": 27.14, "magnetic_order": "none", "dimensions_of_bonding": 3, "is_polar": false, "nearest_neighbours_Å": {"La–S": 2.93, "La–Se": 3.01}, "neighbours": {"La1": "2 S at 3.01 Å and 4 Se at 3.03 Å [LaS₂Se₄ octahedron]", "La2": "2 S at 2.93 Å, 4 Se (2 at 3.01 and 2 at 3.05 Å) and 1 La at 4.04 Å [LaS₂Se₄ octahedron]", "Se": "6 La (2 at 3.01, 2 at 3.03 and 2 at 3.05 Å)", "S": "6 La (4 at 2.93 and 2 at 3.01 Å)"}, "lowest_mixture_of_other_formulas": [{"formula": "La2SeS", "space_group": "R-3m", "share_of_atoms": 0.667, "formation_energy_eV_per_atom": -2.372, "structure_is_from": "Alexandria"}, {"formula": "LaSe", "space_group": "Fm-3m", "share_of_atoms": 0.333, "formation_energy_eV_per_atom": -2.274, "structure_is_from": "the Materials Project"}], "energy_above_that_mixture_meV_per_atom": 9}, "notes_on_the_results": {"notes": ["Through its 4 Se and 2 S, each La shares edges with 12 La, and corners with 6 La (La–S/Se–La 174 to 180°).", "Another structure of this formula, one from OQMD in space group P-3m1, lies 6 meV per atom below the crystal. That structure has a formation energy of −2.336 eV per atom and 27.1 Å³ per atom, and is listed with 6 atoms in its primitive cell. On its own mesh of k-points, that structure's gap is zero in r²SCAN+rVV10.", "No lower state came from starting with parallel or opposed spins."], "on_the_method": {"known_error": "On compounds with a large volume per atom in our tests, it missed measured formation enthalpies by 0.06 eV per atom and volumes by 1.7% on average. Its competing phases and elements may have used any of our builds. Put on one zero, their energies agreed within 0.13 meV per atom in nine of ten, but about one magnetic run in fifty ended in another state."}}, "run_times": {"relaxation_and_ground_state": ["The learned potential PET-MAD, first guess at the structure, which DFT may not use (6 atoms): 10 s on 4 vCPUs (AMD EPYC).", "r²SCAN+rVV10 single point, 9 runs (6 atoms): from 9 s (192 k-points, light settings) to 35 s (540 k-points) on 4 vCPUs, summing to 3.0 min.", "r²SCAN+rVV10 single point, 3 runs (12 atoms, spin-polarised, light settings): from 6 s to 7 s (both of those: 96 k-points) on 16 vCPUs (AMD EPYC), summing to 20 s.", "r²SCAN+rVV10 relaxation, 2 runs (6 atoms): 9 s (240 k-points, 6 steps) and 11 s (540 k-points, 4 steps) on 16 vCPUs (AMD EPYC).", "r²SCAN+rVV10 single point with band energies (6 atoms, 243 k-points, bands at 210 k-points): 8 s on 16 vCPUs (AMD EPYC).", "Together these used 25 vCPU-minutes."]}}